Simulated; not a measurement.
{"formula": "Ba8PdGa2", "space_group": "C2/m", "property": "Bader charges", "method": {"name": "r²SCAN+rVV10, with Bader's analysis of the density", "program": "our DFT code", "known_error": "In our tests on over 100 crystals, our DFT code's and VASP's mean charges of an element differed by 0.01 e in the median, and by about 0.3 e at most, in perchlorates, where our DFT code's match a calculation with all the electrons."}, "notes": ["Sites are numbered by element in the order of the structure's list, and are given only where an element's atoms differ by 0.05 e or more.", "A range is over the atoms of one site, which the magnetic order or its distortion makes unlike.", "A Bader charge is not an oxidation state: in a salt it's usually smaller, and in an alloy it also counts how the atoms share the space.", "Our own script averages the atoms' charges, and gives any maximum of the density on a bond between two like atoms of a non-metal or metalloid to those atoms.", "Electrons between the atoms, as in an electride, count as an atom's unless the density has a maximum there.", "The remaining notes are on the crystal's structure and ground state.", "r²SCAN+rVV10 can give a metal moments that are too large, or that the real one lacks, and can choose the wrong order."], "caution": "The crystal's structure or ground state is in some doubt; see the notes after the results.", "values": {"mean_charges_e": {"Ba": 0.68, "Pd": -1.63, "Ga": -1.91}, "charges_of_unlike_sites_e": {"Ba1": {"from": 0.26, "to": 0.39}, "Ba2": 0.82, "Ba3": 0.78, "Ba4": 0.81}, "mean_basin_volumes_Å3": {"Ba": 47.7, "Pd": 42.5, "Ga": 55.6}}, "structure": {"cell": {"a": 26.002, "b": 4.503, "c": 9.139, "beta": 90.74}, "sites": [["Ba", "4i", 0.1171, 0, 0.5213], ["Ba", "4i", 0.1214, 0, 0.9941], ["Ba", "4i", 0.2499, 0, 0.2611], ["Ba", "4i", 0.4862, 0, 0.7638], ["Pd", "2a", 0, 0, 0], ["Ga", "4i", 0.3482, 0, 0.7349]], "relaxed_in": "r²SCAN+rVV10", "starting_structure": "a calculated one from the Alexandria database"}, "ground_state": {"method": "r²SCAN+rVV10", "program": "our DFT code", "energy_above_hull_meV_per_atom": 38, "magnetic_order": "ferrimagnetic", "kind_of_order_is_decided_in_this_method": false}, "notes_on_the_results": {"notes": ["The remaining notes are on the crystal's structure and ground state.", "The magnetic order is undecided, since a rougher run with opposed spins, which are slight within the atomic spheres, ended near or below parallel spins and wasn't followed up.", "In its magnetic order, a distortion shifts atoms by up to 0.02 Å, which is averaged out in the structure that is given."]}, "run_times": {"this_property": ["Our DFT code, r²SCAN+rVV10 single point with Bader charges, 2 runs (11 atoms, 288 k-points, spin-polarised): 15 to 24 min each on 16 vCPUs (AMD EPYC)."]}}